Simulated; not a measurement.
{"formula": "Sr2CaLaPt", "space_group": "P4/mmm", "property": "electric field gradients and quadrupole couplings", "method": {"name": "r²SCAN", "program": "dft", "known_error": "These runs use's own PAW data, which differ from the ground state's."}, "notes": ["The gradients are for atoms at rest. Vzz is the tensor's principal value of largest size. A coupling is the size of eQVzz/h, for the isotope's tabulated quadrupole moment Q (Stone, IAEA, INDC(NDS)-0833, 2021).", "Spin–orbit coupling is left out, which can move the gradients at and beside Pt. In our tests it moved some heavy elements' by next to nothing, and Bi's in Bi₂Se₃ by over half.", "We haven't compared a gradient at Pt with measurement, so the known error doesn't cover it."], "caution": "Some of these results are doubtful; see the notes after them.", "structure": {"cell": {"a": 6.108, "c": 5.612}, "sites": [["Sr", "2e", 0, 0.5, 0.5], ["Ca", "1a", 0, 0, 0], ["La", "1c", 0.5, 0.5, 0], ["Pt", "1d", 0.5, 0.5, 0.5]], "relaxed_in": "r²SCAN", "starting_structure": "a calculated one from the Alexandria database"}, "values": {"sites": {"Sr": {"Vzz_1e21_V_per_m2": -9.05, "asymmetry": 0.07, "isotope": "87Sr", "quadrupole_coupling_size_MHz": 66.7, "highest_NQR_line_MHz": 11.1}, "Ca": {"Vzz_1e21_V_per_m2": 0.92, "asymmetry": 0.0, "isotope": "43Ca", "quadrupole_coupling_size_MHz": 0.905, "highest_NQR_line_MHz": 0.194}, "La": {"Vzz_1e21_V_per_m2": -8.33, "asymmetry": 0.0, "isotope": "139La", "quadrupole_coupling_size_MHz": 41.5, "highest_NQR_line_MHz": 8.89}, "Pt": {"Vzz_1e21_V_per_m2": 35.8, "asymmetry": 0.0, "Vzz_axis": "along c (towards a neighbouring La)"}}}, "ground_state": {"method": "r²SCAN", "program": "dft", "energy_above_hull_meV_per_atom": null, "magnetic_order": "none"}, "notes_on_the_results": {"notes": ["By Löwdin's projections in the DFT code, Pt's d orbitals hold 9.05 electrons, and dxy + dx²−y² − (dxz + dyz)/2 − dz² is +0.18, with z along the axis of Vzz. These counts move charge from anions to cations, so they compare only between sites with like neighbours, and to about 0.03 electron. A positive imbalance makes Vzz more positive, but uneven p orbitals, which aren't counted, often outweigh it.", "The gradient at Pt is what is left of large parts that cancel.", "At Sr, Ca and La, a coarser mesh of k-points may change the gradient by up to a quarter, or by 0.04 × 10²¹ V/m² where it is small.", "The remaining notes are on the crystal's structure and ground state.", "We don't give the energy above the hull, which is in doubt."]}, "run_times": {"this_property": ["r²SCAN single point with electric field gradients (5 atoms, 1,936 k-points): 47 s on 4 vCPUs (Intel Xeon).", "r²SCAN single point with electric field gradients on a coarser k-mesh as a check (5 atoms, 896 k-points): 42 s on 4 vCPUs (Intel Xeon).", "r²SCAN single point (5 atoms, 384 k-points): 10 s on 4 vCPUs (AMD EPYC).", "Together these used 6.6 vCPU-minutes."]}}